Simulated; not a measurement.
{"formula": "FeP2TeO8", "space_group": "P-1", "property": "band gap", "method": {"name": "HSE06, without phonons or spin–orbit coupling, but for the values that name the coupling", "program": "dft", "known_error": "In our tests on 44 magnetic insulators of 3d metals, HSE06 missed the measured gap, mostly an edge of absorption, by 0.7 eV on average, and was usually too wide."}, "notes": ["Whether the gap is direct is judged in the zone of the magnetic cell, which is twice as large as the crystal's primitive cell and folds its bands.", "Excitations within a partly filled d shell can absorb light far below this gap.", "That is with the moments along c, and is only an estimate, since a magnet's band edges may be other states in the two methods.", "The remaining notes are on the crystal's structure and ground state.", "r²SCAN+U can choose the wrong magnetic order, or give one to a crystal that really has none."], "caution": "The crystal's structure or ground state is in some doubt; see the notes after the results.", "structure": {"cell": {"a": 4.919, "b": 7.071, "c": 9.824, "alpha": 88.55, "beta": 82.3, "gamma": 88.82}, "sites": [["Fe", "2i", 0.0709, 0.1864, 0.2717], ["P", "2i", 0.1077, 0.7498, 0.3957], ["P", "2i", 0.3628, 0.7204, 0.9121], ["Te", "2i", 0.4121, 0.2822, 0.8037], ["O", "2i", 0.1101, 0.7498, 0.5479], ["O", "2i", 0.1812, 0.2902, 0.6373], ["O", "2i", 0.2153, 0.8826, 0.8491], ["O", "2i", 0.262, 0.5364, 0.8451], ["O", "2i", 0.2767, 0.6975, 0.0699], ["O", "2i", 0.2417, 0.9245, 0.3178], ["O", "2i", 0.3175, 0.5904, 0.3292], ["O", "2i", 0.3275, 0.2671, 0.1104]], "relaxed_in": "r²SCAN+U (U = 2.5 eV on Fe)", "starting_structure": "a calculated one from the Materials Project"}, "values": {"band_gap_eV": 3.1, "gap_type": "direct", "least_direct_gap_eV": 3.1, "band_gap_with_spin_orbit_eV": 3.03, "sizes_of_the_largest_moments_within_atomic_spheres_μB": {"Fe": 3.33}}, "ground_state": {"method": "r²SCAN+U", "program": "dft", "energy_above_hull_meV_per_atom": 46, "band_gap_eV": 2.57, "band_gap_with_spin_orbit_eV": 2.5, "magnetic_order": "antiferromagnetic"}, "notes_on_the_results": {"notes": ["The gap with spin–orbit coupling is HSE06's, less the 0.07 eV that the coupling takes from the gap in r²SCAN+U on this structure.", "The remaining notes are on the crystal's structure and ground state.", "The crystal's relaxation moved far from the starting structure."]}, "run_times": {"this_property": ["HSE06 single point with band energies (48 atoms, 18 k-points, bands at 7 k-points, spin-polarised): 2.9 min on 32 vCPUs (AMD EPYC)."]}}